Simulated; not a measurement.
{"formula": "GaN", "crystal": "GaN", "space_group": "P6_3mc", "property": "how much a point defect lowers the lattice thermal conductivity", "of": {"defect": "F between the atoms", "charge": 1, "unpaired_electrons": 0, "masses_amu": {"F": 19.0}, "1e20_per_cm3_as_percent_of_the_atoms": 0.11}, "series": ["Defects between the atoms in GaN, at a charge of +1, as scatterers of heat", "F between the atoms in GaN, at each charge, as a scatterer of heat", "F between the atoms in different crystals, at a charge of +1, as a scatterer of heat"], "method": {"programs": "VASP 6.6.1 for the forces, phono3py 4.13 for three-phonon scattering and the Boltzmann equation, FourPhonon 1.3 for four-phonon scattering, and our own scripts for the sum over the three lowest branches, isotope scattering (by Tamura's formula), relaxations, force constants and T-matrix", "steps": ["The defect's spin and starting structure were taken from a separate search of ours in VASP, among several structures.", "It was relaxed in r²SCAN in supercells of 72 and 192 sites, and from r²SCAN's structure in HSE06 and in PBEsol in 72, each at that method's own lattice constants, in a uniform background charge. Since one k-point can distort a defect in the small supercell, r²SCAN relaxed it there with 3 symmetric ones, and the force that one alone then leaves was taken out of the other two methods' relaxations. Its distances and stretching constants are given for the large supercell in r²SCAN, and for the small one in the other two.", "In each of those, force constants were calculated for the guest and its first neighbours, and for any far-moved or spin-bearing atoms and their neighbours, by moves of ±0.02 Å, with symmetry used for equivalent atoms. HSE06 and PBEsol take the change from the small supercell to the large one from r²SCAN. Further out, to about 9 Å, the change in the force constants comes from the defect's strain and the pure crystal's third-order constants.", "Each phonon's rate of scattering is the T-matrix's, which holds to all orders for one defect in an endless crystal (after Mingo and others, 2010). It's averaged over the defect's orientations, multiplied by the concentration, and added to the phonon's other rates. A rate that is given for a frequency is a weighted mean over the phonons within about 12% of it, each scaled to it as the fourth power (or within about 20% and as the square, for the pure crystal's). So near a sharp resonance it can be far from the rate at that very frequency. Mass and bonds interfere, so their separate parts don't add up to the whole. A resonance here is a frequency at which one scattering channel's phase shift rises through an odd multiple of π/2, where that channel scatters as strongly as it can. It may be sharp or very broad, and is counted only if the shift goes on by at least 0.1π before it falls back. The shifts are found with the crystal's spectrum smoothed over about 0.2% of its highest frequency, so a resonance that needs a sharper feature of that spectrum, such as a flat band's edge, isn't counted. In 200 tests on coarser grids of frequencies and wavevectors, 96% gave the same result within 3%. In the others the lowest resonance moved by up to 60%, or was found on only one grid.", "The pure crystal was relaxed in each method, at 0 K and with no thermal expansion. HSE06's was relaxed in r²SCAN with the hybrid's change in the forces and stress added, as found in a supercell of 72 atoms.", "Its harmonic force constants come from moving each atom by ±0.02 Å, in r²SCAN in a supercell of 192 atoms. HSE06's and PBEsol's are those, plus the method's own difference from r²SCAN in 72 atoms. Each supercell has one k-point, away from Γ, and a cutoff of 420 eV. The dipoles' long-range part has VASP's Born charges in PBEsol, and the electronic permittivity in r²SCAN from our DFT code. It's multiplied by 1.05 in HSE06 and 0.91 in PBEsol, as fitted to their distant force constants.", "Its third- and fourth-order constants were fitted to the forces in small, randomly shaken supercells, in r²SCAN and in PBEsol. HSE06 has no fit of its own. It takes r²SCAN's, with the third order multiplied by 0.99, the ratio of the two methods' cubic forces in one shaken supercell.", "The conductivity is the lattice's alone, with three-phonon, four-phonon and natural isotope scattering, and is a mean over directions unless one is named. Relaxation times were summed over a mesh of 10,935 wavevectors, except in the three lowest branches, which our own script summed over 6,000 distinct ones that crowd towards Γ. There the three- and four-phonon rates are interpolated, with the three-phonon ones near Γ calculated on meshes two and four times as fine. For longer waves than were calculated, both are taken to fall as the square of the frequency. What the full solution of the Boltzmann equation adds to the relaxation times' result was taken from a mesh of 2,025 wavevectors, and the tunnelling between branches was added."], "known_error": "This method missed our pass mark against measurements at 300 K. For 11 impurities that give few free carriers, r²SCAN's added thermal resistivity is typically off by a factor of 1.6, either way, where the mark was 1.5. The worst three are off by 2.5 to 3, and the conductivity itself typically by 22%. Of 21 pairs of their samples that differ clearly, 15 are in the right order. A twelfth impurity gave no result. No interstitial is in that check. It's much worse for dopants that give free carriers. For five in Si, 3C-SiC and GaN, the measured added resistivity is typically four times r²SCAN's, and can be far more, probably because the carriers' own scattering is left out. So these values aren't those of a crystal with that many free carriers. The change in the force constants is cut off beyond the nearest atoms, in every method alike. Against r²SCAN's own forces for a frozen sound wave, on ten dopants, that put the bonds' part of the scattering off by about 10% in the middle of the acoustic band, and by a typical factor of 1.5 (2.7 at worst) at the lowest frequencies tested, either way. Against published calculations of 12 defects, r²SCAN's added resistivity is within 40% for nine. For three shallow dopants it's about two to four times smaller than theirs, which we haven't explained."}, "results": {"r²SCAN": {"mean_conductivity_at_300_K_without_free_carriers_W_per_m_K": {"pure": 236, "1e17 per cm³": 235, "1e18 per cm³": 230, "1e19 per cm³": 198, "1e20 per cm³": 105, "1e21 per cm³": 32.0}, "defects_per_cm3_that_lower_it_by": {"a tenth": 5.1e+18, "half": 7.6e+19}, "with_1e20_defects_per_cm3": {"fall_at_300_K_percent": 55, "added_thermal_resistivity_at_300_K_m_K_per_kW": 5.3, "conductivity_at_300_K_with_part_of_the_scattering_W_per_m_K": {"the change of the bonds alone, as if the guest had no mass": 103}, "other_conductivities_W_per_m_K": {"across c, at 300 K": {"pure": 234, "with_defects": 108}, "along c, at 300 K": {"pure": 241, "with_defects": 99.1}, "at 200 K": {"pure": 388, "with_defects": 138}, "at 400 K": {"pure": 169, "with_defects": 85.9}, "at 600 K": {"pure": 106, "with_defects": 63.5}, "with boundaries that limit free paths to 20 nm, at 300 K": {"pure": 21.3, "with_defects": 16.7}, "with boundaries that limit free paths to 100 nm, at 300 K": {"pure": 61.5, "with_defects": 37.2}, "with boundaries that limit free paths to 1000 nm, at 300 K": {"pure": 147, "with_defects": 68.2}}, "below_which_half_of_the_heat_is_carried_by_relaxation_times_at_300_K": {"frequency_THz": {"pure": 3.5}, "free_path_nm": {"pure": 350}}, "mean_scattering_rates_of_phonons_at_300_K_per_ns": {"1 THz": {"by_the_defects": 1.0, "by_their_bonds_alone": 0.2, "in_the_pure_crystal": 1.3}, "1.5 THz": {"by_the_defects": 15, "by_their_bonds_alone": 1.6, "in_the_pure_crystal": 2.2}, "2 THz": {"by_the_defects": 3.1, "by_their_bonds_alone": 12, "in_the_pure_crystal": 3.9}, "3 THz": {"by_the_defects": 54, "by_their_bonds_alone": 74, "in_the_pure_crystal": 12}, "4 THz": {"by_the_defects": 46, "by_their_bonds_alone": 63, "in_the_pure_crystal": 30}, "6 THz": {"by_the_defects": 56, "by_their_bonds_alone": 52, "in_the_pure_crystal": 27}}}, "lowest_resonance": {"frequency_THz": 1.3}, "the_guest's_neighbours": [{"to": "1 N", "distance_Å": 1.53, "stretching_constant_eV_per_Å2": 11.9}, {"to": "1 Ga", "distance_Å": 1.92, "stretching_constant_eV_per_Å2": 7.0}, {"to": "2 Ga", "distance_Å": 2.43, "stretching_constant_eV_per_Å2": 2.5}, {"to": "2 N", "distance_Å": 2.54, "stretching_constant_eV_per_Å2": 3.2}], "principal_stiffnesses_against_moving_that_atom_alone_eV_per_Å2": {"F": [1.0, 4.3, 27.6]}}, "HSE06": {"no_result": "In r²SCAN the defect relaxed to different structures in the two supercells, with an atom 0.49 Å apart, so the small supercell's force constants in HSE06 can't be corrected for its size."}, "PBEsol": {"no_result": "In r²SCAN the defect relaxed to different structures in the two supercells, with an atom 0.49 Å apart, so the small supercell's force constants in PBEsol can't be corrected for its size."}}, "agreement": "Fewer than two methods gave a result, so there's nothing to compare.", "structure": {"host": {"cell_in_Å": {"r²SCAN": {"a": 3.189, "c": 5.193}, "HSE06": {"a": 3.184, "c": 5.18}, "PBEsol": {"a": 3.181, "c": 5.182}}, "sites_in_r²SCAN": [["Ga", "2b", 0.3333, 0.6667, 0.0], ["N", "2b", 0.3333, 0.6667, 0.3768]], "starting_structure": "a calculated one from the Materials Project"}, "the_guest's_place_in_r²SCAN_as_fractions_of_the_cell": [0.531, 0.764, 0.213], "nearby_atoms_in_r²SCAN_in_Å_from_the_guest_with_x_along_a_and_y_in_the_plane_of_a_and_b": [["F", 0.0, 0.0, 0.0], ["N", -0.48, -0.27, 1.43], ["Ga", -0.48, -0.28, -1.84], ["Ga", 1.23, -1.27, 1.66], ["Ga", -0.49, 1.71, 1.66], ["N", 1.17, -1.24, -1.89], ["N", -0.49, 1.64, -1.89], ["N", 2.69, -0.29, 0.86], ["N", 1.09, 2.48, 0.86], ["Ga", 2.69, -0.28, -1.11], ["Ga", 1.1, 2.48, -1.11], ["Ga", -2.17, -1.25, 1.55], ["N", -2.12, -1.22, -1.82], ["N", -2.06, 2.48, 0.85], ["N", 1.11, -3.02, 0.85], ["Ga", 1.11, -3.03, -1.12], ["Ga", -2.07, 2.48, -1.12], ["Ga", 2.7, 1.56, 1.5]]}, "notes": {"on all the methods": ["These values are for this defect alone, spread at random, with no clusters or precipitates. The higher concentrations may be far more than the crystal can dissolve.", "A charged defect comes with free carriers or with other defects that balance its charge, and their own scattering is left out, as is any heat that carriers conduct. For a shallow dopant, the free carriers can scatter more than the dopant does.", "The charge's pull on the ions is included only within the supercell. In 16 tests in r²SCAN, carrying it on to 11 Å by Coulomb's law typically raised the added resistivity by about 10% (from −4 to +21%), so it's probably a little low here, unless other charges screen that pull. The rates at the lowest frequencies typically rose by half, and at most nearly threefold, while some others fell. In 56 more tests it moved the lowest resonance by over 10% in about a tenth, and at most by a factor of two.", "In r²SCAN the defect has less symmetry in the small supercell than in the large one. So where HSE06 and PBEsol split neighbours or stiffnesses that are alike in r²SCAN, that's probably their small supercell's doing.", "Spin–orbit coupling is left out.", "In r²SCAN, the added resistivity at 1e20 per cm³ changes by 1.3% without the finest mesh of wavevectors, by relaxation times.", "The pure crystal's own force constants and scattering rates were calculated once beforehand, in 599 core-hours, which the runs below leave out.", "VASP prints its BRMIX warning once in a charged cell's first, rough run, since that starts from neutral atoms' density. That one is harmless."], "on r²SCAN": ["The guest is held so loosely that it would move by 0.39 Å (root mean square) along its softest direction at 300 K, against 0.06 Å in the pure crystal. Harmonic force constants describe that poorly, so these values are rough.", "So only the large supercell's force constants are used."]}, "run_times": ["r²SCAN relaxation in VASP, 8 runs (73 to 193 atoms): 1,047 to 3,811 s each on 32 vCPUs (AMD EPYC, Intel Xeon).", "r²SCAN relaxation in VASP (73 atoms): 172 s on 16 vCPUs (AMD EPYC).", "r²SCAN force constants in VASP, 5 runs (73 atoms): 503 to 3,231 s each on 16 vCPUs (AMD EPYC, Intel Xeon).", "the change in the force constants, and the supercell's stability, 4 runs: 1 to 3 s each on 4 vCPUs (AMD EPYC, Intel Xeon).", "r²SCAN force constants in VASP, 7 runs (193 atoms): 2,274 to 4,456 s each on 32 vCPUs (AMD EPYC, Intel Xeon).", "the T-matrix, and the Boltzmann equation in phono3py: 179 s on 16 vCPUs (Intel Xeon).", "the scattering's phase shifts, for any resonances: 93 s on 16 vCPUs (AMD EPYC).", "HSE06 relaxation in VASP (73 atoms): 1,203 s on 32 vCPUs (AMD EPYC).", "HSE06 force constants in VASP, 9 runs (73 atoms): 1,236 to 1,958 s each on 32 vCPUs (AMD EPYC, Intel Xeon).", "PBEsol relaxation in VASP (73 atoms): 457 s on 16 vCPUs (Intel Xeon).", "PBEsol force constants in VASP (73 atoms): 1,928 s on 16 vCPUs (Intel Xeon)."]}